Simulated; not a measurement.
{"formula": "Sm2Co(SO4)2(TeO3)2", "space_group": "P-1", "property": "lattice thermal conductivity", "of": {"temperature_K": 300}, "method": {"name": "the phonons' Boltzmann equation with three-phonon, four-phonon and isotope scattering but none by spins, and wave-like tunnelling between branches, on forces from r²SCAN+U", "program": "Our DFT code, and phono3py 4.13, with our own scripts for the force constants, the four-phonon rates and the isotopes' scattering", "known_error": "In our test of r²SCAN near 300 K on 44 crystals that are bonded in three dimensions, it lay typically 13% above single crystals' measured values and 50% above polycrystals', and one in ten was off by a factor of 2. None of those was a metal or a magnet, or held hydrogen. Our first tests had four-phonon rates from the quartic constants alone. With this record's method, on r²SCAN's or r²SCAN+rVV10's forces from our DFT code, 68 crystals' conductivities near 300 K lay a median of 12% above their measured values, and missed them by a factor of 1.3 on average. Most of those have no molecular ion."}, "notes": ["The crystal is taken as perfectly ordered, and any mixing of its elements on one kind of site, as in a solid solution, would usually lower the conductivity, and greatly if their masses differ widely.", "The conductivity is a mean over directions, for the perfect lattice as it is at 0 K, whether or not that survives to this temperature.", "The force constants were fitted to the forces in 142 randomly displaced supercells, with Born charges found by perturbation theory in our DFT code with PBEsol+U, on the crystal as relaxed in that, with a U of 3.32 eV on Co.", "The forces are those of the ferromagnetic state that was calculated, at 0 K. Heat that the spins carry is left out, and so is their scattering of phonons. That scattering would lower the lattice's part, above all where the spins are disordered. In our test at 300 K, MnF₂, MnO and MnTe, and NiO and Fe₂O₃ with a U, came out at 0.7 to 1.4 times their measured conductivities, but Cr₂O₃ at 3.4 times.", "The strongest bonds set the cubic forces' share, which says little of a loosely held atom.", "The carriers' medians are weighted by the heat that each mode carries, and that of the free path needn't be the product of the other two. These medians follow whichever modes still carry the heat, so more scattering can raise them.", "Branches are counted from the lowest at each wavevector.", "The phonons' mesh has 315 wavevectors, and a listed mode's share of the heat is that of all its equivalent wavevectors together. The modes nearest Γ also stand for the longer waves that the mesh misses, so their shares, and those of the lowest frequencies, depend on the mesh.", "Tunnelling between branches is in the conductivity, and is left out of the shares of the heat and of the medians.", "The 4f levels of Sm, which scatter phonons and hold heat in a real crystal, are left out.", "An element's sites are numbered in the order in which the structure lists them.", "The heat capacity and the diffusivity too are the vibrations' alone.", "Wavevectors q are in the reciprocal axes of the conventional cell.", "Our tests of these vibrations against measurement had no crystal with a partly filled 4f shell in the core.", "The values leave out spin–orbit coupling.", "The remaining notes are on the crystal's structure and ground state.", "Sm is calculated as trivalent, with its 4f electrons held in the core, so their moment and levels are left out. Its PAW file is pslibrary's, regenerated with an added f projector that was set by agreement with VASP.", "Sm's empty 4f level may really lie below the conduction band, and narrow the gap.", "VASP's runs for spin–orbit coupling didn't start from the ground state's filling of the orbitals, and with a U they may have ended in others.", "In our tests on oxides, the gap in r²SCAN with a U missed measured ones by 0.5 eV on average, and was about as often too wide as too narrow.", "The ground state's values with spin–orbit coupling are our DFT code's without it, plus the changes that VASP finds in r²SCAN+U, since our DFT code can't add it with our PAW files that hold 4f electrons in the core.", "r²SCAN+U can choose the wrong magnetic order, or give one to a crystal that really has none."], "caution": "Some of these results are doubtful; see the notes after them.", "structure": {"cell": {"a": 5.333, "b": 7.908, "c": 8.184, "alpha": 64.69, "beta": 72.67, "gamma": 86.44}, "sites": [["Sm", "2i", 0.0861, 0.2503, 0.5179], ["Co", "1a", 0, 0, 0], ["Te", "2i", 0.4808, 0.7313, 0.1572], ["S", "2i", 0.2239, 0.7528, 0.7519], ["O", "2i", 0.0791, 0.5945, 0.7616], ["O", "2i", 0.1234, 0.778, 0.9273], ["O", "2i", 0.1789, 0.9213, 0.5875], ["O", "2i", 0.2524, 0.9234, 0.1646], ["O", "2i", 0.2535, 0.5655, 0.3926], ["O", "2i", 0.2798, 0.1913, 0.7556], ["O", "2i", 0.4928, 0.2752, 0.2827]], "relaxed_in": "r²SCAN+U (U = 2.3 eV on Co)", "starting_structure": "a calculated one from the Materials Project"}, "values": {"conductivity_W_per_m_K": 2.3, "conductivity_by_axis_W_per_m_K": {"a": 2.9, "b": 2.0, "c": 1.9}, "isotopically_pure_conductivity_W_per_m_K": 2.3, "conductivity_in_100_nm_grains_W_per_m_K": 1.8, "conductivity_by_axis_within_one_100_nm_grain_W_per_m_K": {"a": 2.3, "b": 1.5, "c": 1.5}, "frequency_below_which_heat_is_carried_in_100_nm_grains_cm-1": {"50%": 48, "90%": 189}, "percent_of_heat_by_the_lowest_three_branches_in_100_nm_grains": 67, "lattice_thermal_diffusivity_mm2_per_s": 1.1, "isochoric_heat_capacity_MJ_per_m3_K": 2.08, "heat_carriers": {"median_free_path_nm": 22, "median_speed_km_per_s": 2.3, "median_lifetime_ps": 8.7, "percent_of_heat_capacity_that_carries_half_the_heat": 0.85}, "frequency_below_which_heat_is_carried_cm-1": {"50%": 40, "90%": 154}, "percent_of_heat_by_frequency_cm-1": {"0 to 50": 62, "50 to 100": 21, "100 to 150": 6, "150 to 200": 3, "200 to 250": 2, "250 to 300": 2, "over 300": 4}, "percent_of_heat_by_branch": {"1": 26, "2": 28, "3": 19, "4": 4, "5": 3, "6": 2, "7 to 63": 18}, "modes_that_carry_the_most_heat": [{"branch": 3, "at": "q = (1/9, 0, 0)", "equivalent_wavevectors": 2, "frequency_cm-1": 34, "speed_km_per_s": 4.4, "lifetime_ps": 19, "percent_of_heat": 2.8}, {"branch": 3, "at": "q = (0, 1/7, 0)", "equivalent_wavevectors": 2, "frequency_cm-1": 30, "speed_km_per_s": 4.3, "lifetime_ps": 21, "percent_of_heat": 2.7}, {"branch": 2, "at": "q = (1/9, 1/7, 1/5)", "equivalent_wavevectors": 2, "frequency_cm-1": 25, "speed_km_per_s": 2.5, "lifetime_ps": 40, "percent_of_heat": 2.1}, {"branch": 3, "at": "q = (0, 0, 1/5)", "equivalent_wavevectors": 2, "frequency_cm-1": 36, "speed_km_per_s": 3.7, "lifetime_ps": 18, "percent_of_heat": 2.0}, {"branch": 2, "at": "q = (1/9, 0, 1/5)", "equivalent_wavevectors": 2, "frequency_cm-1": 22, "speed_km_per_s": 2.9, "lifetime_ps": 28, "percent_of_heat": 2.0}, {"branch": 2, "at": "q = (0, 1/7, 0)", "equivalent_wavevectors": 2, "frequency_cm-1": 16, "speed_km_per_s": 2.5, "lifetime_ps": 43, "percent_of_heat": 1.9}, {"branch": 3, "at": "q = (0, 1/7, 1/5)", "equivalent_wavevectors": 2, "frequency_cm-1": 40, "speed_km_per_s": 4.2, "lifetime_ps": 12, "percent_of_heat": 1.8}, {"branch": 2, "at": "q = (1/9, 0, 0)", "equivalent_wavevectors": 2, "frequency_cm-1": 20, "speed_km_per_s": 2.8, "lifetime_ps": 30, "percent_of_heat": 1.8}], "heat_capacity_weighted_anharmonic_linewidth_percent_of_frequency": 2.3, "cubic_forces_at_classical_thermal_displacements_percent_of_harmonic": 14, "four_phonon_percent_of_heat_carrying_phonons_scattering": 9, "tunnelling_percent_of_conductivity": 11}, "ground_state": {"method": "r²SCAN+U", "program": "our DFT code", "energy_above_hull_meV_per_atom": 0, "magnetic_order_without_4f_moments": "ferromagnetic", "kind_of_order_is_decided_in_this_method": false}, "notes_on_the_results": {"notes": ["Those differ slightly, which adds to the error of any difference between the runs, and can by itself fail a check.", "The isotopes' scattering is by Tamura's formula, with each atom's density of modes from our own sum over 15,873 wavevectors, in place of phono3py's widths.", "The four-phonon rates are our own sum of the golden rule. Beside the quartic constants, their amplitude has the cubic ones in second order, which cancel much of the quartic term where stiff bonds swing.", "Resonances, which the three-phonon rates already count, are subtracted from the four-phonon ones, and a rate that then falls below zero is set to zero.", "The conductivity would be 9% higher without four-phonon scattering, and 1% lower in the relaxation-time approximation.", "Our own correction for the longest sound waves, which phono3py's mesh samples poorly, gives 14% of the conductivity.", "The grains' walls are taken to scatter every phonon. The conductivity in grains includes 0.25 W/(m K) of tunnelling, which was calculated again with the walls' scattering added to the modes' widths. The values by axis within one grain include tunnelling.", "Tunnelling isn't calculated again for the mean values without four-phonon scattering and with one isotope of each element, but is held at 0.25 W/(m K).", "By the fitted force constants, the lowest optical mode at Γ is 57 cm⁻¹, with 55% of its kinetic energy on O (26% on O1 and 24% on O7) and 27% on Sm; and the lowest mode of the waves that double the cell, at q = (0, 1/2, 0), is 17 cm⁻¹, moving the atoms mostly along a, with 33% of its kinetic energy on O (11% on O1), 32% on Sm, 19% on Te and 11% on S. Under 40 cm⁻¹ the fit can be off by tens of cm⁻¹, and can hide a weak instability. A mode can be low because its atoms are heavy, so these shares needn't show which atom is held most loosely.", "A separate calculation of its harmonic spectrum, by frozen waves, found no imaginary mode at its own wavevectors.", "The remaining notes are on the crystal's structure and ground state.", "The magnetic order is undecided, since the lowest states are too close to rank with confidence.", "The gap depends on the order: in r²SCAN+U and on the same k-points, another state, with opposed spins and no net moment, has a gap that is 0.08 eV wider."]}, "run_times": {"this_property": ["Drawing of randomly displaced supercells: 2 s on 4 vCPUs (AMD EPYC).", "Our DFT code, r²SCAN+U single point, 145 runs (spin-polarised): from 19 s (63 atoms, 4 k-points) to 7.7 min (105 atoms, 6 k-points) on 16 vCPUs, summing to 3.3 h.", "Our DFT code, r²SCAN+U single point, with its SCF unconverged (105 atoms, 4 k-points, spin-polarised): 11 min on 16 vCPUs (AMD EPYC).", "Our DFT code, r²SCAN+U single point (105 atoms, 4 k-points, spin-polarised): 25 min on 32 vCPUs (AMD EPYC).", "Our DFT code, PBEsol+U single point, 3 runs (21 atoms, spin-polarised): from 17 s to 1.8 min (both of those: 45 k-points) on 16 vCPUs (AMD EPYC), summing to 3.1 min.", "Our DFT code, PBEsol+U single point, 2 runs (21 atoms, 24 k-points, spin-polarised, light settings): 21 to 33 s each on 4 vCPUs (AMD EPYC).", "Our DFT code, PBEsol+U search for the lowest filling of the orbitals, 2 runs (21 atoms, 12 k-points, spin-polarised, light settings): 20 to 81 s each on 4 vCPUs (AMD EPYC).", "Our DFT code, PBEsol+U relaxation (21 atoms, 45 k-points, spin-polarised, 15 steps): 4.0 min on 16 vCPUs (AMD EPYC).", "Our DFT code, PBEsol+U single point with band energies, 3 runs (21 atoms, 140 k-points, spin-polarised): from 42 s (bands at 15 k-points) to 64 s (bands at 152 k-points) on 16 vCPUs (AMD EPYC), summing to 2.6 min.", "Our DFT code, PBEsol+U DFPT permittivity and Born charges with their ground state (21 atoms, 45 k-points, spin-polarised): 3.3 min on 16 vCPUs (AMD EPYC).", "phono3py and our own script, phonon Boltzmann transport with three-phonon scattering and randomly sampled four-phonon processes, after a fit of force constants to given forces (21 atoms, 315 three-phonon q-points): 22 min on 16 vCPUs (AMD EPYC).", "Together these used 78 vCPU-hours."]}}